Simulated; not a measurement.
{"material": "amorphous Zr₀.₉Al₀.₁O₁.₁₉N₀.₅₁ on GaN", "family": "amorphous insulators on GaN and silicon carbide", "design": {"channel": "GaN", "host": "Zr", "guest": "Al", "share": 0.1, "nitrogen": 0.3}, "what": "one periodic stack of amorphous Zr₀.₉Al₀.₁O₁.₁₉N₀.₅₁ and GaN(0001), with two interfaces", "formula": "Al4Ga120Zr36H18N142O54", "method": "Quenched from the melt with the learned potential PET-MAD, and partly relaxed in r²SCAN with the channel's inner planes held. The barriers use this stack's line-up, HSE06 edges for the channel, and dielectric-dependent PBE0 edges for the vibrating glass. The channel is two mirrored halves, whose backs are capped with hydrogen and face each other across a gap.", "check_against_measurements": {"summary": "Barriers for holes were compared with 18 photoemission values from three groups, mostly of simple oxides on GaN. A change of insulator within one group's values was 0.63 eV off, against 1.03 eV for predicting no change, but among the metal oxides alone it was hardly better than predicting no change. Barriers for electrons failed the same check (1.6 eV off, no better than no change), and oxynitrides, the interface's own dipole and the other properties are unchecked.", "properties": {"barrier for holes": {"bar": "missed, with an error in a change of 0.63 eV, where 0.5 was allowed and predicting no change gives 1.03", "least_change_taken_as_resolved": "0.65 eV"}}, "failed": {"barrier for electrons": "an error in a change of 1.63 eV, against a bar of 0.50 and 1.60 for predicting no change"}}, "known_limit": "Against 12 measured cases on GaN and SiC, ten of this method's conduction edges were within about 0.8 eV, as often high as low. MgO's was about 3 eV too low, and that of an oxide of Al and Ti 1.5 eV too high. So a change in the barrier for electrons between insulators was no better than predicting none.", "caveats": ["By our own rule, a cell is partly crystallised if its cations' strongest Bragg peak is over half a perfect crystal's. Glassy ones have 0.15 to 0.4 of it, and some lie between.", "The hybrid's gaps of these glasses can miss those of real films by about 2 eV either way. Silica's is 9.9 eV against a measured 8.9 (Afanas'ev and Stesmans, 2000), and MgO's barriers on GaN are 2.3 eV for holes and 0.1 for electrons, against a measured 1.2 and 2.8 (Supardan and colleagues, 2019)."], "against_photoemission": "This very pair wasn't compared. In the check's ZrO₂ on GaN, the insulator's conduction edge over the channel's valence edge is 0.32 eV below one group's measured value, and the barrier for holes is 0.75 eV above one group's measured value. Nitrogen moves the valence edge, and this design may miss by another amount.", "quench_ps": 13.8, "partly_crystallised": false, "strongest_bragg_peak_of_the_cations": 0.212, "barriers_ev": {"electrons": 0.599, "holes": 0.07}, "r2scan_gap_at_one_k_point_ev": 1.853, "largest_force_left_ev_angstrom": 0.077, "structure_from_learned_potential": {"lattice_angstrom": [[9.567, 5.524, 0.0], [-9.567, 5.524, 0.0], [0.0, 0.0, 44.993]], "sites_fractional": [["Ga", 0.0024, 0.4943, 0.6243], ["Ga", 0.1696, 0.8353, 0.6245], ["Ga", 0.005, 0.0007, 0.6219], ["Ga", 0.1748, 0.334, 0.6233], ["Ga", 0.3395, 0.6674, 0.6226], ["Ga", 0.3372, 0.1676, 0.623], ["Ga", 0.5075, 0.5027, 0.6239], ["Ga", 0.6676, 0.8324, 0.6191], ["Ga", 0.5013, 0.9999, 0.622], ["Ga", 0.6726, 0.3294, 0.6264], ["Ga", 0.8437, 0.666, 0.6251], ["Ga", 0.8368, 0.1667, 0.6205], ["N", 0.1684, 0.6654, 0.6111], ["N", 0.3328, 0.9994, 0.6089], ["N", 0.1719, 0.1683, 0.6086], ["N", 0.3403, 0.5016, 0.6087], ["N", 0.4999, 0.8336, 0.6078], ["N", 0.5075, 0.3335, 0.6103], ["N", 0.6765, 0.667, 0.6095], ["N", 0.8368, 0.0002, 0.6079], ["N", 0.6699, 0.1671, 0.6088], ["N", 0.8372, 0.4966, 0.6105], ["N", 0.0024, 0.8313, 0.6091], ["N", 0.0068, 0.3326, 0.6091], ["Ga", 0.1666, 0.6667, 0.5666], ["Ga", 0.3325, 0.9998, 0.5658], ["Ga", 0.1677, 0.1673, 0.5655], ["Ga", 0.3344, 0.5001, 0.5657], ["Ga", 0.4992, 0.8334, 0.5649], ["Ga", 0.5014, 0.3333, 0.5666], ["Ga", 0.6682, 0.6656, 0.5658], ["Ga", 0.8343, 0.0004, 0.5649], ["Ga", 0.6667, 0.1675, 0.5656], ["Ga", 0.8333, 0.4992, 0.5666], ["Ga", 0.9998, 0.8323, 0.5659], ["Ga", 0.0016, 0.3339, 0.5656], ["N", 0.0, 0.5, 0.5517], ["N", 0.1667, 0.8333, 0.5517], ["N", 0.0, 0.0, 0.5517], ["N", 0.1667, 0.3333, 0.5517], ["N", 0.3333, 0.6667, 0.5517], ["N", 0.3333, 0.1667, 0.5517], ["N", 0.5, 0.5, 0.5517], ["N", 0.6667, 0.8333, 0.5517], ["N", 0.5, 0.0, 0.5517], ["N", 0.6667, 0.3333, 0.5517], ["N", 0.8333, 0.6667, 0.5517], ["N", 0.8333, 0.1667, 0.5517], ["Ga", 0.0, 0.5, 0.5082], ["Ga", 0.1667, 0.8333, 0.5082], ["Ga", 0.0, 0.0, 0.5082], ["Ga", 0.1667, 0.3333, 0.5082], ["Ga", 0.3333, 0.6667, 0.5082], ["Ga", 0.3333, 0.1667, 0.5082], ["Ga", 0.5, 0.5, 0.5082], ["Ga", 0.6667, 0.8333, 0.5082], ["Ga", 0.5, 0.0, 0.5082], ["Ga", 0.6667, 0.3333, 0.5082], ["Ga", 0.8333, 0.6667, 0.5082], ["Ga", 0.8333, 0.1667, 0.5082], ["N", 0.1667, 0.6667, 0.4939], ["N", 0.3333, 1.0, 0.4939], ["N", 0.1667, 0.1667, 0.4939], ["N", 0.3333, 0.5, 0.4939], ["N", 0.5, 0.8333, 0.4939], ["N", 0.5, 0.3333, 0.4939], ["N", 0.6667, 0.6667, 0.4939], ["N", 0.8333, 1.0, 0.4939], ["N", 0.6667, 0.1667, 0.4939], ["N", 0.8333, 0.5, 0.4939], ["N", 0.0, 0.8333, 0.4939], ["N", 1.0, 0.3333, 0.4939], ["Ga", 0.1667, 0.6667, 0.4504], ["Ga", 0.3333, 1.0, 0.4504], ["Ga", 0.1667, 0.1667, 0.4504], ["Ga", 0.3333, 0.5, 0.4504], ["Ga", 0.5, 0.8333, 0.4504], ["Ga", 0.5, 0.3333, 0.4504], ["Ga", 0.6667, 0.6667, 0.4504], ["Ga", 0.8333, 1.0, 0.4504], ["Ga", 0.6667, 0.1667, 0.4504], ["Ga", 0.8333, 0.5, 0.4504], ["Ga", 0.0, 0.8333, 0.4504], ["Ga", 1.0, 0.3333, 0.4504], ["N", 0.0, 0.5, 0.4362], ["N", 0.1667, 0.8333, 0.4362], ["N", 0.0, 0.0, 0.4362], ["N", 0.1667, 0.3333, 0.4362], ["N", 0.3333, 0.6667, 0.4362], ["N", 0.3333, 0.1667, 0.4362], ["N", 0.5, 0.5, 0.4362], ["N", 0.6667, 0.8333, 0.4362], ["N", 0.5, 0.0, 0.4362], ["N", 0.6667, 0.3333, 0.4362], ["N", 0.8333, 0.6667, 0.4362], ["N", 0.8333, 0.1667, 0.4362], ["Ga", 0.0, 0.5, 0.3927], ["Ga", 0.1667, 0.8333, 0.3927], ["Ga", 0.0, 0.0, 0.3927], ["Ga", 0.1667, 0.3333, 0.3927], ["Ga", 0.3333, 0.6667, 0.3927], ["Ga", 0.3333, 0.1667, 0.3927], ["Ga", 0.5, 0.5, 0.3927], ["Ga", 0.6667, 0.8333, 0.3927], ["Ga", 0.5, 0.0, 0.3927], ["Ga", 0.6667, 0.3333, 0.3927], ["Ga", 0.8333, 0.6667, 0.3927], ["Ga", 0.8333, 0.1667, 0.3927], ["N", 0.1667, 0.6667, 0.3785], ["N", 0.3333, 1.0, 0.3785], ["N", 0.1667, 0.1667, 0.3785], ["N", 0.3333, 0.5, 0.3785], ["N", 0.5, 0.8333, 0.3785], ["N", 0.5, 0.3333, 0.3785], ["N", 0.6667, 0.6667, 0.3785], ["N", 0.8333, 1.0, 0.3785], ["N", 0.6667, 0.1667, 0.3785], ["N", 0.8333, 0.5, 0.3785], ["N", 0.0, 0.8333, 0.3785], ["N", 1.0, 0.3333, 0.3785], ["H", 0.3333, 1.0, 0.3558], ["H", 0.1667, 0.1667, 0.3558], ["H", 0.3333, 0.5, 0.3558], ["H", 0.5, 0.8333, 0.3558], ["H", 0.6667, 0.6667, 0.3558], ["H", 0.6667, 0.1667, 0.3558], ["H", 0.8333, 0.5, 0.3558], ["H", 0.0, 0.8333, 0.3558], ["H", 1.0, 0.3333, 0.3558], ["Ga", 0.9948, 0.5026, 0.9975], ["Ga", 0.1682, 0.8374, 0.0035], ["Ga", 0.9978, 0.0035, 0.9991], ["Ga", 0.1621, 0.3341, 0.9988], ["Ga", 0.3282, 0.6653, 0.0007], ["Ga", 0.3295, 0.1672, 0.9998], ["Ga", 0.4906, 0.5022, 0.9991], ["Ga", 0.6624, 0.8379, 0.9975], ["Ga", 0.4954, 0.9996, 0.9985], ["Ga", 0.6595, 0.3324, 0.0025], ["Ga", 0.8287, 0.6665, 0.0078], ["Ga", 0.8309, 0.1717, 0.9966], ["N", 0.1607, 0.6661, 0.0147], ["N", 0.3341, 0.0051, 0.0151], ["N", 0.1638, 0.167, 0.014], ["N", 0.3268, 0.4996, 0.0152], ["N", 0.4954, 0.8327, 0.0139], ["N", 0.494, 0.3357, 0.0143], ["N", 0.6619, 0.6694, 0.0131], ["N", 0.8316, 0.004, 0.0127], ["N", 0.6639, 0.1665, 0.0138], ["N", 0.829, 0.4997, 0.0151], ["N", 0.9967, 0.8357, 0.0142], ["N", 0.995, 0.3369, 0.0131], ["Ga", 0.1659, 0.6653, 0.0578], ["Ga", 0.3353, 0.002, 0.0581], ["Ga", 0.1668, 0.1674, 0.0574], ["Ga", 0.3318, 0.4995, 0.0578], ["Ga", 0.4993, 0.8334, 0.0571], ["Ga", 0.4986, 0.3335, 0.0577], ["Ga", 0.6636, 0.6672, 0.058], ["Ga", 0.8331, 0.0012, 0.0566], ["Ga", 0.6669, 0.1656, 0.0572], ["Ga", 0.8338, 0.4984, 0.0588], ["Ga", 0.0011, 0.8357, 0.0587], ["Ga", 0.9992, 0.3334, 0.0566], ["N", 0.0, 0.5, 0.0719], ["N", 0.1667, 0.8333, 0.0719], ["N", 0.0, 0.0, 0.0719], ["N", 0.1667, 0.3333, 0.0719], ["N", 0.3333, 0.6667, 0.0719], ["N", 0.3333, 0.1667, 0.0719], ["N", 0.5, 0.5, 0.0719], ["N", 0.6667, 0.8333, 0.0719], ["N", 0.5, 0.0, 0.0719], ["N", 0.6667, 0.3333, 0.0719], ["N", 0.8333, 0.6667, 0.0719], ["N", 0.8333, 0.1667, 0.0719], ["Ga", 0.0, 0.5, 0.1154], ["Ga", 0.1667, 0.8333, 0.1154], ["Ga", 0.0, 0.0, 0.1154], ["Ga", 0.1667, 0.3333, 0.1154], ["Ga", 0.3333, 0.6667, 0.1154], ["Ga", 0.3333, 0.1667, 0.1154], ["Ga", 0.5, 0.5, 0.1154], ["Ga", 0.6667, 0.8333, 0.1154], ["Ga", 0.5, 0.0, 0.1154], ["Ga", 0.6667, 0.3333, 0.1154], ["Ga", 0.8333, 0.6667, 0.1154], ["Ga", 0.8333, 0.1667, 0.1154], ["N", 0.1667, 0.6667, 0.1297], ["N", 0.3333, 1.0, 0.1297], ["N", 0.1667, 0.1667, 0.1297], ["N", 0.3333, 0.5, 0.1297], ["N", 0.5, 0.8333, 0.1297], ["N", 0.5, 0.3333, 0.1297], ["N", 0.6667, 0.6667, 0.1297], ["N", 0.8333, 1.0, 0.1297], ["N", 0.6667, 0.1667, 0.1297], ["N", 0.8333, 0.5, 0.1297], ["N", 0.0, 0.8333, 0.1297], ["N", 1.0, 0.3333, 0.1297], ["Ga", 0.1667, 0.6667, 0.1732], ["Ga", 0.3333, 1.0, 0.1732], ["Ga", 0.1667, 0.1667, 0.1732], ["Ga", 0.3333, 0.5, 0.1732], ["Ga", 0.5, 0.8333, 0.1732], ["Ga", 0.5, 0.3333, 0.1732], ["Ga", 0.6667, 0.6667, 0.1732], ["Ga", 0.8333, 1.0, 0.1732], ["Ga", 0.6667, 0.1667, 0.1732], ["Ga", 0.8333, 0.5, 0.1732], ["Ga", 0.0, 0.8333, 0.1732], ["Ga", 1.0, 0.3333, 0.1732], ["N", 0.0, 0.5, 0.1874], ["N", 0.1667, 0.8333, 0.1874], ["N", 0.0, 0.0, 0.1874], ["N", 0.1667, 0.3333, 0.1874], ["N", 0.3333, 0.6667, 0.1874], ["N", 0.3333, 0.1667, 0.1874], ["N", 0.5, 0.5, 0.1874], ["N", 0.6667, 0.8333, 0.1874], ["N", 0.5, 0.0, 0.1874], ["N", 0.6667, 0.3333, 0.1874], ["N", 0.8333, 0.6667, 0.1874], ["N", 0.8333, 0.1667, 0.1874], ["Ga", 0.0, 0.5, 0.2309], ["Ga", 0.1667, 0.8333, 0.2309], ["Ga", 0.0, 0.0, 0.2309], ["Ga", 0.1667, 0.3333, 0.2309], ["Ga", 0.3333, 0.6667, 0.2309], ["Ga", 0.3333, 0.1667, 0.2309], ["Ga", 0.5, 0.5, 0.2309], ["Ga", 0.6667, 0.8333, 0.2309], ["Ga", 0.5, 0.0, 0.2309], ["Ga", 0.6667, 0.3333, 0.2309], ["Ga", 0.8333, 0.6667, 0.2309], ["Ga", 0.8333, 0.1667, 0.2309], ["N", 0.1667, 0.6667, 0.2451], ["N", 0.3333, 1.0, 0.2451], ["N", 0.1667, 0.1667, 0.2451], ["N", 0.3333, 0.5, 0.2451], ["N", 0.5, 0.8333, 0.2451], ["N", 0.5, 0.3333, 0.2451], ["N", 0.6667, 0.6667, 0.2451], ["N", 0.8333, 1.0, 0.2451], ["N", 0.6667, 0.1667, 0.2451], ["N", 0.8333, 0.5, 0.2451], ["N", 0.0, 0.8333, 0.2451], ["N", 1.0, 0.3333, 0.2451], ["H", 0.3333, 1.0, 0.2678], ["H", 0.1667, 0.1667, 0.2678], ["H", 0.3333, 0.5, 0.2678], ["H", 0.5, 0.8333, 0.2678], ["H", 0.6667, 0.6667, 0.2678], ["H", 0.6667, 0.1667, 0.2678], ["H", 0.8333, 0.5, 0.2678], ["H", 0.0, 0.8333, 0.2678], ["H", 1.0, 0.3333, 0.2678], ["N", 0.4674, 0.805, 0.7221], ["O", 0.5004, 0.5957, 0.7732], ["Zr", 0.8369, 0.9921, 0.6815], ["O", 0.831, 0.0777, 0.8409], ["Zr", 0.8585, 0.6497, 0.9021], ["O", 0.7232, 0.8341, 0.7115], ["N", 0.0309, 0.0131, 0.7737], ["Zr", 0.3153, 0.8405, 0.7367], ["O", 0.8659, 0.6392, 0.6678], ["O", 0.7292, 0.8661, 0.7671], ["Zr", 0.4856, 0.3527, 0.9379], ["O", 0.3224, 0.0023, 0.7144], ["O", 0.3014, 0.0426, 0.8939], ["O", 0.3351, 0.1798, 0.6651], ["Zr", 0.1479, 0.8482, 0.8637], ["O", 0.0728, 0.3286, 0.9004], ["O", 0.0719, 0.54, 0.7797], ["N", 0.7695, 0.8117, 0.8255], ["N", 0.9729, 0.5237, 0.9553], ["Al", 0.0378, 0.5147, 0.742], ["Zr", 0.8519, 0.9978, 0.8001], ["N", 0.5471, 0.9066, 0.8877], ["N", 0.3708, 0.385, 0.9017], ["N", 0.4614, 0.4935, 0.9577], ["Zr", 0.5481, 0.4983, 0.8744], ["O", 0.1523, 0.6582, 0.8485], ["Zr", 0.7236, 0.9043, 0.8697], ["O", 0.6531, 0.3466, 0.9611], ["O", 0.0534, 0.3778, 0.7231], ["Zr", 0.84, 0.2911, 0.695], ["O", 0.7645, 0.3963, 0.8028], ["Zr", 0.6531, 0.9795, 0.7435], ["O", 0.9864, 0.2339, 0.7875], ["N", 0.6094, 0.1601, 0.8342], ["Zr", 0.5435, 0.6698, 0.8142], ["N", 0.1473, 0.3217, 0.9573], ["Zr", 0.1516, 0.6833, 0.9383], ["O", 0.8504, 0.6643, 0.7769], ["O", 0.3505, 0.6647, 0.6645], ["Zr", 0.8283, 0.6684, 0.8228], ["N", 0.5208, 0.5119, 0.6658], ["O", 0.1447, 0.0151, 0.842], ["N", 0.2383, 0.6217, 0.9009], ["Zr", 0.3779, 0.748, 0.8648], ["O", 0.6467, 0.1839, 0.9075], ["Al", 0.1664, 0.6772, 0.807], ["O", 0.2459, 0.3475, 0.7682], ["O", 0.6607, 0.1434, 0.7149], ["Zr", 0.2587, 0.2096, 0.8723], ["O", 0.5386, 0.8474, 0.8248], ["Zr", 0.9966, 0.1662, 0.9312], ["Zr", 0.8339, 0.784, 0.7424], ["Zr", 0.7973, 0.3407, 0.9348], ["O", 0.478, 0.3257, 0.7093], ["O", 0.0619, 0.7754, 0.815], ["O", 0.8377, 0.1623, 0.6625], ["Zr", 0.5008, 0.148, 0.6914], ["O", 0.6621, 0.858, 0.9575], ["N", 0.0037, 0.8377, 0.7162], ["Al", 0.3464, 0.3412, 0.6845], ["O", 0.6618, 0.4702, 0.909], ["O", 0.0181, 0.0081, 0.9574], ["Zr", 0.4395, 0.4359, 0.7474], ["O", 0.1507, 0.8424, 0.6653], ["O", 0.7289, 0.7177, 0.8869], ["O", 0.2377, 0.3147, 0.8367], ["N", 0.7166, 0.0812, 0.7864], ["N", 0.351, 0.9147, 0.8476], ["Zr", 0.8097, 0.237, 0.8171], ["O", 0.2973, 0.6078, 0.8123], ["Zr", 0.1679, 0.3962, 0.8078], ["O", 0.3771, 0.1129, 0.8002], ["Zr", 0.5444, 0.3007, 0.8184], ["O", 0.3334, 0.1617, 0.957], ["O", 0.1862, 0.8554, 0.9626], ["O", 0.1955, 0.1988, 0.7138], ["O", 0.489, 0.0211, 0.6615], ["O", 0.821, 0.0154, 0.9045], ["Zr", 0.0595, 0.4748, 0.8772], ["O", 0.4984, 0.9971, 0.9581], ["Al", 0.0285, 0.7163, 0.6908], ["O", 0.6566, 0.8449, 0.6598], ["Zr", 0.1711, 0.9754, 0.7991], ["N", 0.6808, 0.5754, 0.7298], ["O", 0.855, 0.4365, 0.7307], ["Zr", 0.0666, 0.1913, 0.7478], ["N", 0.6163, 0.5221, 0.8277], ["Zr", 0.2854, 0.4797, 0.9322], ["O", 0.876, 0.1055, 0.7219], ["O", 0.5369, 0.3511, 0.7713], ["Zr", 0.4978, 0.0941, 0.8752], ["Zr", 0.1499, 0.0099, 0.6925], ["O", 0.2629, 0.8317, 0.783], ["O", 0.4768, 0.6296, 0.8586], ["Zr", 0.4872, 0.9858, 0.8059], ["Zr", 0.189, 0.5134, 0.6891], ["O", 0.4886, 0.9934, 0.7599], ["O", 0.0097, 0.3818, 0.8358], ["N", 0.1346, 0.6559, 0.7146], ["N", 0.691, 0.3253, 0.6703], ["Zr", 0.7404, 0.4684, 0.7616], ["O", 0.3594, 0.4962, 0.7102], ["N", 0.0705, 0.7943, 0.9093], ["O", 0.0076, 0.4607, 0.666], ["N", 0.8252, 0.182, 0.953], ["Zr", 0.1719, 0.9943, 0.9332], ["Zr", 0.5247, 0.7033, 0.6921], ["O", 0.2957, 0.6453, 0.9598], ["O", 0.2079, 0.358, 0.6643], ["O", 0.8982, 0.473, 0.8969], ["O", 0.1087, 0.0991, 0.904], ["Zr", 0.6714, 0.4949, 0.6877], ["Zr", 0.64, 0.9916, 0.9326], ["N", 0.4678, 0.2738, 0.861], ["O", 0.9242, 0.6763, 0.8611], ["N", 0.0042, 0.0063, 0.6634]]}, "structure_after_r2scan": {"lattice_angstrom": [[9.567, 5.524, 0.0], [-9.567, 5.524, 0.0], [0.0, 0.0, 44.993]], "sites_fractional": [["Ga", 0.0019, 0.4938, 0.6246], ["Ga", 0.169, 0.8346, 0.6248], ["Ga", 0.005, 0.0006, 0.6225], ["Ga", 0.1742, 0.3336, 0.6238], ["Ga", 0.3386, 0.6668, 0.623], ["Ga", 0.3367, 0.1672, 0.6232], ["Ga", 0.5068, 0.5024, 0.6244], ["Ga", 0.6671, 0.8322, 0.6194], ["Ga", 0.5007, 0.9994, 0.6224], ["Ga", 0.6721, 0.3291, 0.6268], ["Ga", 0.8435, 0.6659, 0.6254], ["Ga", 0.8365, 0.1661, 0.6211], ["N", 0.1679, 0.665, 0.6111], ["N", 0.3323, 0.999, 0.6091], ["N", 0.1717, 0.1683, 0.6087], ["N", 0.3397, 0.5014, 0.6089], ["N", 0.4994, 0.8332, 0.608], ["N", 0.5071, 0.3332, 0.6104], ["N", 0.6762, 0.667, 0.6096], ["N", 0.8365, 0.0, 0.6081], ["N", 0.6698, 0.1665, 0.609], ["N", 0.837, 0.4966, 0.6106], ["N", 0.0024, 0.8312, 0.6093], ["N", 0.0062, 0.332, 0.6093], ["Ga", 0.1666, 0.6666, 0.5667], ["Ga", 0.3324, 0.9998, 0.566], ["Ga", 0.1677, 0.1674, 0.5657], ["Ga", 0.3344, 0.5001, 0.566], ["Ga", 0.4991, 0.8334, 0.5651], ["Ga", 0.5014, 0.3333, 0.5667], ["Ga", 0.6683, 0.6656, 0.5661], ["Ga", 0.8343, 0.0005, 0.5651], ["Ga", 0.6667, 0.1675, 0.5659], ["Ga", 0.8333, 0.4992, 0.5668], ["Ga", 0.9998, 0.8323, 0.5661], ["Ga", 0.0016, 0.3338, 0.5658], ["N", 0.0, 0.5, 0.5517], ["N", 0.1667, 0.8333, 0.5517], ["N", 0.0, 0.0, 0.5517], ["N", 0.1667, 0.3333, 0.5517], ["N", 0.3333, 0.6667, 0.5517], ["N", 0.3333, 0.1667, 0.5517], ["N", 0.5, 0.5, 0.5517], ["N", 0.6667, 0.8333, 0.5517], ["N", 0.5, 0.0, 0.5517], ["N", 0.6667, 0.3333, 0.5517], ["N", 0.8333, 0.6667, 0.5517], ["N", 0.8333, 0.1667, 0.5517], ["Ga", 0.0, 0.5, 0.5082], ["Ga", 0.1667, 0.8333, 0.5082], ["Ga", 0.0, 0.0, 0.5082], ["Ga", 0.1667, 0.3333, 0.5082], ["Ga", 0.3333, 0.6667, 0.5082], ["Ga", 0.3333, 0.1667, 0.5082], ["Ga", 0.5, 0.5, 0.5082], ["Ga", 0.6667, 0.8333, 0.5082], ["Ga", 0.5, 0.0, 0.5082], ["Ga", 0.6667, 0.3333, 0.5082], ["Ga", 0.8333, 0.6667, 0.5082], ["Ga", 0.8333, 0.1667, 0.5082], ["N", 0.1667, 0.6667, 0.4939], ["N", 0.3333, 1.0, 0.4939], ["N", 0.1667, 0.1667, 0.4939], ["N", 0.3333, 0.5, 0.4939], ["N", 0.5, 0.8333, 0.4939], ["N", 0.5, 0.3333, 0.4939], ["N", 0.6667, 0.6667, 0.4939], ["N", 0.8333, 1.0, 0.4939], ["N", 0.6667, 0.1667, 0.4939], ["N", 0.8333, 0.5, 0.4939], ["N", 0.0, 0.8333, 0.4939], ["N", 1.0, 0.3333, 0.4939], ["Ga", 0.1667, 0.6667, 0.4504], ["Ga", 0.3333, 1.0, 0.4504], ["Ga", 0.1667, 0.1667, 0.4504], ["Ga", 0.3333, 0.5, 0.4504], ["Ga", 0.5, 0.8333, 0.4504], ["Ga", 0.5, 0.3333, 0.4504], ["Ga", 0.6667, 0.6667, 0.4504], ["Ga", 0.8333, 1.0, 0.4504], ["Ga", 0.6667, 0.1667, 0.4504], ["Ga", 0.8333, 0.5, 0.4504], ["Ga", 0.0, 0.8333, 0.4504], ["Ga", 1.0, 0.3333, 0.4504], ["N", 0.0, 0.5, 0.4362], ["N", 0.1667, 0.8333, 0.4362], ["N", 0.0, 0.0, 0.4362], ["N", 0.1667, 0.3333, 0.4362], ["N", 0.3333, 0.6667, 0.4362], ["N", 0.3333, 0.1667, 0.4362], ["N", 0.5, 0.5, 0.4362], ["N", 0.6667, 0.8333, 0.4362], ["N", 0.5, 0.0, 0.4362], ["N", 0.6667, 0.3333, 0.4362], ["N", 0.8333, 0.6667, 0.4362], ["N", 0.8333, 0.1667, 0.4362], ["Ga", 0.0, 0.5, 0.3927], ["Ga", 0.1667, 0.8333, 0.3927], ["Ga", 0.0, 0.0, 0.3927], ["Ga", 0.1667, 0.3333, 0.3927], ["Ga", 0.3333, 0.6667, 0.3927], ["Ga", 0.3333, 0.1667, 0.3927], ["Ga", 0.5, 0.5, 0.3927], ["Ga", 0.6667, 0.8333, 0.3927], ["Ga", 0.5, 0.0, 0.3927], ["Ga", 0.6667, 0.3333, 0.3927], ["Ga", 0.8333, 0.6667, 0.3927], ["Ga", 0.8333, 0.1667, 0.3927], ["N", 0.1667, 0.6667, 0.3785], ["N", 0.3333, 1.0, 0.3785], ["N", 0.1667, 0.1667, 0.3785], ["N", 0.3333, 0.5, 0.3785], ["N", 0.5, 0.8333, 0.3785], ["N", 0.5, 0.3333, 0.3785], ["N", 0.6667, 0.6667, 0.3785], ["N", 0.8333, 1.0, 0.3785], ["N", 0.6667, 0.1667, 0.3785], ["N", 0.8333, 0.5, 0.3785], ["N", 0.0, 0.8333, 0.3785], ["N", 1.0, 0.3333, 0.3785], ["H", 0.3333, 1.0, 0.3558], ["H", 0.1667, 0.1667, 0.3558], ["H", 0.3333, 0.5, 0.3558], ["H", 0.5, 0.8333, 0.3558], ["H", 0.6667, 0.6667, 0.3558], ["H", 0.6667, 0.1667, 0.3558], ["H", 0.8333, 0.5, 0.3558], ["H", 0.0, 0.8333, 0.3558], ["H", 1.0, 0.3333, 0.3558], ["Ga", 0.9953, 0.5015, 0.9981], ["Ga", 0.1687, 0.8361, 0.0031], ["Ga", 0.9982, 0.0028, 0.9991], ["Ga", 0.1618, 0.3329, 0.9986], ["Ga", 0.3283, 0.6648, 0.0006], ["Ga", 0.3294, 0.1659, 1.0], ["Ga", 0.4906, 0.5011, 0.9989], ["Ga", 0.6629, 0.8376, 0.9976], ["Ga", 0.4959, 0.9988, 0.9988], ["Ga", 0.6598, 0.3316, 0.0025], ["Ga", 0.8294, 0.6657, 0.0074], ["Ga", 0.831, 0.1709, 0.9966], ["N", 0.1614, 0.6658, 0.0149], ["N", 0.3341, 0.0039, 0.0151], ["N", 0.1642, 0.1663, 0.0142], ["N", 0.3269, 0.499, 0.0151], ["N", 0.4956, 0.8318, 0.014], ["N", 0.4942, 0.3347, 0.0144], ["N", 0.6625, 0.6688, 0.0132], ["N", 0.8322, 0.0036, 0.0128], ["N", 0.6641, 0.166, 0.0139], ["N", 0.8287, 0.4989, 0.0154], ["N", 0.9974, 0.8349, 0.0142], ["N", 0.9952, 0.3355, 0.0135], ["Ga", 0.166, 0.6654, 0.0578], ["Ga", 0.3352, 0.0018, 0.058], ["Ga", 0.1668, 0.1674, 0.0573], ["Ga", 0.3317, 0.4994, 0.0576], ["Ga", 0.4992, 0.8332, 0.0571], ["Ga", 0.4985, 0.3334, 0.0576], ["Ga", 0.6636, 0.6671, 0.0577], ["Ga", 0.8332, 0.0013, 0.0565], ["Ga", 0.6669, 0.1656, 0.0571], ["Ga", 0.8337, 0.4983, 0.0587], ["Ga", 0.0012, 0.8356, 0.0585], ["Ga", 0.9992, 0.3331, 0.0566], ["N", 0.0, 0.5, 0.0719], ["N", 0.1667, 0.8333, 0.0719], ["N", 0.0, 0.0, 0.0719], ["N", 0.1667, 0.3333, 0.0719], ["N", 0.3333, 0.6667, 0.0719], ["N", 0.3333, 0.1667, 0.0719], ["N", 0.5, 0.5, 0.0719], ["N", 0.6667, 0.8333, 0.0719], ["N", 0.5, 0.0, 0.0719], ["N", 0.6667, 0.3333, 0.0719], ["N", 0.8333, 0.6667, 0.0719], ["N", 0.8333, 0.1667, 0.0719], ["Ga", 0.0, 0.5, 0.1154], ["Ga", 0.1667, 0.8333, 0.1154], ["Ga", 0.0, 0.0, 0.1154], ["Ga", 0.1667, 0.3333, 0.1154], ["Ga", 0.3333, 0.6667, 0.1154], ["Ga", 0.3333, 0.1667, 0.1154], ["Ga", 0.5, 0.5, 0.1154], ["Ga", 0.6667, 0.8333, 0.1154], ["Ga", 0.5, 0.0, 0.1154], ["Ga", 0.6667, 0.3333, 0.1154], ["Ga", 0.8333, 0.6667, 0.1154], ["Ga", 0.8333, 0.1667, 0.1154], ["N", 0.1667, 0.6667, 0.1297], ["N", 0.3333, 1.0, 0.1297], ["N", 0.1667, 0.1667, 0.1297], ["N", 0.3333, 0.5, 0.1297], ["N", 0.5, 0.8333, 0.1297], ["N", 0.5, 0.3333, 0.1297], ["N", 0.6667, 0.6667, 0.1297], ["N", 0.8333, 1.0, 0.1297], ["N", 0.6667, 0.1667, 0.1297], ["N", 0.8333, 0.5, 0.1297], ["N", 0.0, 0.8333, 0.1297], ["N", 1.0, 0.3333, 0.1297], ["Ga", 0.1667, 0.6667, 0.1732], ["Ga", 0.3333, 1.0, 0.1732], ["Ga", 0.1667, 0.1667, 0.1732], ["Ga", 0.3333, 0.5, 0.1732], ["Ga", 0.5, 0.8333, 0.1732], ["Ga", 0.5, 0.3333, 0.1732], ["Ga", 0.6667, 0.6667, 0.1732], ["Ga", 0.8333, 1.0, 0.1732], ["Ga", 0.6667, 0.1667, 0.1732], ["Ga", 0.8333, 0.5, 0.1732], ["Ga", 0.0, 0.8333, 0.1732], ["Ga", 1.0, 0.3333, 0.1732], ["N", 0.0, 0.5, 0.1874], ["N", 0.1667, 0.8333, 0.1874], ["N", 0.0, 0.0, 0.1874], ["N", 0.1667, 0.3333, 0.1874], ["N", 0.3333, 0.6667, 0.1874], ["N", 0.3333, 0.1667, 0.1874], ["N", 0.5, 0.5, 0.1874], ["N", 0.6667, 0.8333, 0.1874], ["N", 0.5, 0.0, 0.1874], ["N", 0.6667, 0.3333, 0.1874], ["N", 0.8333, 0.6667, 0.1874], ["N", 0.8333, 0.1667, 0.1874], ["Ga", 0.0, 0.5, 0.2309], ["Ga", 0.1667, 0.8333, 0.2309], ["Ga", 0.0, 0.0, 0.2309], ["Ga", 0.1667, 0.3333, 0.2309], ["Ga", 0.3333, 0.6667, 0.2309], ["Ga", 0.3333, 0.1667, 0.2309], ["Ga", 0.5, 0.5, 0.2309], ["Ga", 0.6667, 0.8333, 0.2309], ["Ga", 0.5, 0.0, 0.2309], ["Ga", 0.6667, 0.3333, 0.2309], ["Ga", 0.8333, 0.6667, 0.2309], ["Ga", 0.8333, 0.1667, 0.2309], ["N", 0.1667, 0.6667, 0.2451], ["N", 0.3333, 1.0, 0.2451], ["N", 0.1667, 0.1667, 0.2451], ["N", 0.3333, 0.5, 0.2451], ["N", 0.5, 0.8333, 0.2451], ["N", 0.5, 0.3333, 0.2451], ["N", 0.6667, 0.6667, 0.2451], ["N", 0.8333, 1.0, 0.2451], ["N", 0.6667, 0.1667, 0.2451], ["N", 0.8333, 0.5, 0.2451], ["N", 0.0, 0.8333, 0.2451], ["N", 1.0, 0.3333, 0.2451], ["H", 0.3333, 1.0, 0.2678], ["H", 0.1667, 0.1667, 0.2678], ["H", 0.3333, 0.5, 0.2678], ["H", 0.5, 0.8333, 0.2678], ["H", 0.6667, 0.6667, 0.2678], ["H", 0.6667, 0.1667, 0.2678], ["H", 0.8333, 0.5, 0.2678], ["H", 0.0, 0.8333, 0.2678], ["H", 1.0, 0.3333, 0.2678], ["N", 0.4658, 0.8017, 0.7226], ["O", 0.493, 0.5905, 0.7741], ["Zr", 0.8355, 0.9893, 0.6819], ["O", 0.8292, 0.0744, 0.8409], ["Zr", 0.8558, 0.6499, 0.9019], ["O", 0.7202, 0.8296, 0.7116], ["N", 0.0278, 0.0089, 0.7741], ["Zr", 0.3143, 0.8379, 0.7372], ["O", 0.8638, 0.6384, 0.668], ["O", 0.727, 0.8623, 0.7672], ["Zr", 0.4858, 0.348, 0.9379], ["O", 0.3213, 0.0002, 0.7147], ["O", 0.3003, 0.0387, 0.8943], ["O", 0.3339, 0.1785, 0.6651], ["Zr", 0.1453, 0.8456, 0.8637], ["O", 0.0649, 0.3216, 0.9005], ["O", 0.0757, 0.5355, 0.7804], ["N", 0.7691, 0.8079, 0.8257], ["N", 0.9719, 0.5195, 0.9565], ["Al", 0.0365, 0.5103, 0.7427], ["Zr", 0.8495, 0.9935, 0.8003], ["N", 0.5426, 0.9019, 0.8882], ["N", 0.3693, 0.3787, 0.9023], ["N", 0.4628, 0.4905, 0.9577], ["Zr", 0.5458, 0.4955, 0.8748], ["O", 0.1483, 0.6561, 0.8494], ["Zr", 0.7185, 0.9003, 0.8696], ["O", 0.6553, 0.3455, 0.9613], ["O", 0.0535, 0.3754, 0.7234], ["Zr", 0.8393, 0.2904, 0.6952], ["O", 0.7633, 0.3946, 0.8029], ["Zr", 0.6519, 0.9783, 0.7437], ["O", 0.9834, 0.2298, 0.7874], ["N", 0.6089, 0.1578, 0.8344], ["Zr", 0.5439, 0.6671, 0.8148], ["N", 0.1457, 0.3193, 0.9573], ["Zr", 0.1465, 0.6758, 0.9377], ["O", 0.8494, 0.66, 0.7765], ["O", 0.3482, 0.6637, 0.6647], ["Zr", 0.8279, 0.6644, 0.8225], ["N", 0.5187, 0.5114, 0.6662], ["O", 0.1423, 0.0122, 0.842], ["N", 0.2367, 0.6145, 0.901], ["Zr", 0.3734, 0.7418, 0.8642], ["O", 0.644, 0.1802, 0.9081], ["Al", 0.1657, 0.6743, 0.8076], ["O", 0.2436, 0.3421, 0.7688], ["O", 0.66, 0.1433, 0.7149], ["Zr", 0.2553, 0.2044, 0.8719], ["O", 0.5399, 0.846, 0.8257], ["Zr", 0.9943, 0.1612, 0.9308], ["Zr", 0.832, 0.7813, 0.7428], ["Zr", 0.7975, 0.3379, 0.9345], ["O", 0.4768, 0.3236, 0.7093], ["O", 0.0622, 0.7725, 0.8149], ["O", 0.837, 0.16, 0.6629], ["Zr", 0.4989, 0.1454, 0.6918], ["O", 0.663, 0.857, 0.9578], ["N", 0.0033, 0.8379, 0.7165], ["Al", 0.3426, 0.338, 0.6851], ["O", 0.6608, 0.4669, 0.9087], ["O", 0.0184, 0.006, 0.9578], ["Zr", 0.4372, 0.4336, 0.7478], ["O", 0.1495, 0.8402, 0.6656], ["O", 0.7252, 0.7165, 0.8878], ["O", 0.235, 0.3154, 0.8375], ["N", 0.7123, 0.0753, 0.7868], ["N", 0.3494, 0.9112, 0.8478], ["Zr", 0.8086, 0.2339, 0.817], ["O", 0.295, 0.6054, 0.815], ["Zr", 0.1662, 0.3948, 0.8076], ["O", 0.3762, 0.1086, 0.8007], ["Zr", 0.5418, 0.2972, 0.8185], ["O", 0.3331, 0.1596, 0.9577], ["O", 0.1854, 0.8499, 0.9624], ["O", 0.1958, 0.1963, 0.714], ["O", 0.4869, 0.0181, 0.6619], ["O", 0.8171, 0.0124, 0.9045], ["Zr", 0.0573, 0.4699, 0.877], ["O", 0.4989, 0.9957, 0.9586], ["Al", 0.0267, 0.7147, 0.6912], ["O", 0.6553, 0.8447, 0.66], ["Zr", 0.1703, 0.9728, 0.799], ["N", 0.6771, 0.571, 0.7303], ["O", 0.8538, 0.4304, 0.7316], ["Zr", 0.0655, 0.1886, 0.7482], ["N", 0.6147, 0.5194, 0.8283], ["Zr", 0.286, 0.4769, 0.9325], ["O", 0.8747, 0.1019, 0.7222], ["O", 0.5335, 0.3489, 0.7717], ["Zr", 0.4967, 0.0893, 0.875], ["Zr", 0.1499, 0.0077, 0.6928], ["O", 0.2662, 0.8268, 0.7837], ["O", 0.4792, 0.6297, 0.8595], ["Zr", 0.4868, 0.9828, 0.8058], ["Zr", 0.1876, 0.5131, 0.6898], ["O", 0.4878, 0.9934, 0.7596], ["O", 0.0067, 0.3787, 0.8357], ["N", 0.1313, 0.6528, 0.7153], ["N", 0.6892, 0.3239, 0.6705], ["Zr", 0.7374, 0.4635, 0.7616], ["O", 0.3569, 0.4941, 0.7106], ["N", 0.0682, 0.7907, 0.9097], ["O", 0.0071, 0.4605, 0.6661], ["N", 0.8245, 0.1795, 0.9534], ["Zr", 0.172, 0.9908, 0.9331], ["Zr", 0.5229, 0.7023, 0.6922], ["O", 0.293, 0.6417, 0.9601], ["O", 0.2059, 0.356, 0.6646], ["O", 0.902, 0.4745, 0.8978], ["O", 0.1075, 0.0946, 0.9043], ["Zr", 0.6687, 0.4931, 0.6878], ["Zr", 0.6372, 0.9882, 0.9324], ["N", 0.4638, 0.2694, 0.8609], ["O", 0.9224, 0.6769, 0.8612], ["N", 0.0031, 0.0044, 0.6637]]}, "definitions": "The barrier for holes is the channel's valence edge less the insulator's, and that for electrons is the insulator's conduction edge less the channel's. By our own rule, the glass's valence edge passes over one filled level for every 20 anions, which in oxides usually puts it 0.2 to 0.7 eV under the highest, and with nitrogen can put it further. Its conduction edge passes over up to as many empty levels that are spread over fewer than ten atoms.", "run_times": ["r²SCAN and HSE06 on the channel's crystal (4 atoms): 11 s on 16 vCPUs (Intel Xeon).", "melt, quench and vibrations of the glass with PET-MAD, 6 runs (105 atoms): 1,179 to 2,514 s each on 4 vCPUs (AMD EPYC, Intel Xeon).", "r²SCAN relaxation of the glass in the DFT code, 6 runs (105 atoms): 302 to 735 s each on 16 vCPUs (AMD EPYC, Intel Xeon).", "levels of the glass in the DFT code, once with HSE06 and twice with dielectric-dependent PBE0, 6 runs (105 atoms): 229 to 578 s each on 16 vCPUs (AMD EPYC, Intel Xeon).", "melt and quench of the insulator on the channel with PET-MAD, 10 runs (284 atoms): 726 to 1,392 s each on 16 vCPUs (AMD EPYC, Intel Xeon).", "r²SCAN relaxation of the stack in the DFT code, 10 runs (374 atoms): 342 to 961 s each on 16 vCPUs (AMD EPYC, Intel Xeon)."]}